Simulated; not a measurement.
{"formula": "C14H17NO2S3", "space_group": "P-1", "property": "Bader charges", "method": {"name": "r²SCAN+rVV10, with Bader's analysis of the density", "program": "our DFT code", "known_error": "In our tests on over 100 crystals, our DFT code's and VASP's mean charges of an element differed by 0.01 e in the median, and by about 0.3 e at most, in perchlorates, where our DFT code's match a calculation with all the electrons."}, "notes": ["Sites are numbered by element in the order of the structure's list, and are given only where an element's atoms differ by 0.05 e or more.", "A Bader charge is not an oxidation state: in a salt it's usually smaller, and in an alloy it also counts how the atoms share the space.", "Our own script averages the atoms' charges, and gives any maximum of the density on a bond between two like atoms of a non-metal or metalloid to those atoms.", "The remaining notes are on the crystal's structure and ground state.", "In a crystal of molecules, the gap in r²SCAN+rVV10 was typically 35 to 45% narrower than by G₀W₀ in our tests."], "structure": {"cell": {"a": 8.443, "b": 9.553, "c": 9.601, "alpha": 103.86, "beta": 90.07, "gamma": 107.44}, "sites": [["C", "2i", 0.0114, 0.2604, 0.3809], ["C", "2i", 0.029, 0.1258, 0.2955], ["C", "2i", 0.0767, 0.9483, 0.8296], ["C", "2i", 0.1104, 0.6815, 0.6554], ["C", "2i", 0.1601, 0.0639, 0.3366], ["C", "2i", 0.198, 0.8911, 0.8689], ["C", "2i", 0.2113, 0.458, 0.9205], ["C", "2i", 0.2153, 0.7588, 0.7797], ["C", "2i", 0.3243, 0.6026, 0.3407], ["C", "2i", 0.3415, 0.5575, 0.1805], ["C", "2i", 0.3396, 0.6823, 0.1083], ["C", "2i", 0.4735, 0.7412, 0.4065], ["C", "2i", 0.4869, 0.8685, 0.3326], ["C", "2i", 0.4899, 0.8196, 0.1686], ["H", "2i", 0.0659, 0.0539, 0.8956], ["H", "2i", 0.0928, 0.3185, 0.4785], ["H", "2i", 0.127, 0.579, 0.5887], ["H", "2i", 0.1308, 0.9438, 0.2831], ["H", "2i", 0.1728, 0.0786, 0.453], ["H", "2i", 0.2242, 0.7121, 0.1303], ["H", "2i", 0.2069, 0.6285, 0.359], ["H", "2i", 0.2809, 0.1238, 0.3046], ["H", "2i", 0.2814, 0.9516, 0.9646], ["H", "2i", 0.3225, 0.5096, 0.3888], ["H", "2i", 0.4135, 0.2932, 0.6046], ["H", "2i", 0.3816, 0.9124, 0.3579], ["H", "2i", 0.3958, 0.2085, 0.8599], ["H", "2i", 0.4004, 0.0365, 0.6253], ["H", "2i", 0.4592, 0.5326, 0.163], ["H", "2i", 0.4624, 0.7802, 0.5216], ["H", "2i", 0.4887, 0.9137, 0.1242], ["O", "2i", 0.406, 0.5892, 0.6952], ["O", "2i", 0.4811, 0.1727, 0.1157], ["N", "2i", 0.3236, 0.6034, 0.9503], ["S", "2i", 0.1114, 0.3494, 0.7661], ["S", "2i", 0.1793, 0.3933, 0.0754], ["S", "2i", 0.3814, 0.6968, 0.8184]], "relaxed_in": "r²SCAN+rVV10", "starting_structure": "a measured one from the Crystallography Open Database"}, "values": {"mean_charges_e": {"C": -0.01, "H": 0.04, "O": -1.37, "N": -1.27, "S": 1.13}, "charges_of_unlike_sites_e": {"C1": -0.04, "C2": 0.0, "C3": -0.02, "C4": -0.01, "C5": -0.03, "C6": -0.02, "C7": -0.08, "C8": -0.22, "C9": 0.03, "C10": -0.07, "C11": 0.29, "C12": 0.02, "C13": 0.02, "C14": 0.02, "H1": 0.07, "H2": 0.07, "H3": 0.09, "H4": 0.04, "H5": 0.03, "H6": 0.05, "H7": 0.01, "H8": 0.06, "H9": 0.1, "H10": 0.04, "H11": 0.02, "H12": 0.0, "H13": 0.03, "H14": 0.01, "H15": 0.06, "H16": 0.01, "H17": 0.05, "S1": 0.14, "S2": 0.2, "S3": 3.06}, "mean_basin_volumes_Å3": {"C": 9.5, "H": 6.6, "O": 17.3, "N": 11.2, "S": 20.7}}, "ground_state": {"method": "r²SCAN+rVV10", "program": "our DFT code", "energy_above_hull_meV_per_atom": 175, "magnetic_order": "none"}, "notes_on_the_results": {"notes": ["The remaining notes are on the crystal's structure and ground state.", "Its volume ends 6% smaller than in the measured structure from which it began. The calculation leaves out thermal and zero-point expansion."]}, "run_times": {"this_property": ["Our DFT code, r²SCAN+rVV10 single point with Bader charges (74 atoms, 64 k-points): 68 s on 16 vCPUs (Intel Xeon)."]}}